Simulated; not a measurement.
{"formula": "ThO2", "space_group": "Fm-3m", "property": "the elastic constants, and the bulk, shear and Young's moduli", "method": {"name": "small strains, starting from the crystal as relaxed in BLYP", "program": "our DFT code", "run_in": "BLYP", "as_run": ["Our DFT code strained the relaxed crystal, in BLYP."], "in_general": "The cell is strained slightly along each independent direction, its atoms are relaxed, and the elastic constants are read from the stresses, in the ground state's own method and magnetic order. The moduli are Hill's means for a dense polycrystal at 0 K. They say how a perfect crystal gives at first, and nothing of when it yields or breaks. Our DFT code, VASP or ABINIT gives the forces and stresses, and our own scripts fit the constants to them. Outside our DFT code they also relax the atoms, and they correct VASP's stress for its cutoff."}, "notes": ["Our DFT code strained the relaxed crystal, in BLYP."], "structure": {"cell": {"a": 5.681}, "sites": [["Th", "4a", 0, 0, 0], ["O", "8c", 0.25, 0.25, 0.25]], "relaxed_in": "BLYP", "starting_structure": "a measured one from the Crystallography Open Database"}, "values": {"bulk_modulus_in_GPa": 176, "shear_modulus_in_GPa": 82, "Young's_modulus_in_GPa": 213}, "notes_on_the_results": {"notes": ["Elastic constants in GPa (atoms relaxed under strains of about 1%): C₁₁ = 336, C₁₂ = 95.7, C₄₄ = 63.5.", "A polycrystal, by Hill's mean: bulk modulus 176 GPa, shear modulus 82.2 GPa, Young's modulus 213 GPa, Poisson's ratio 0.30."]}, "run_times": {"this_calculation": ["Our DFT code, BLYP relaxation in a fixed cell for the elastic constants, 2 runs (3 atoms, 7×7×7 k-mesh, 3 steps): 4 to 5 s each on 4 vCPUs."]}}